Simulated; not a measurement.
{"formula": "Ga1.25Sb0.75O3", "space_group": "C2/m", "property": "random alloy", "of": {"alloy": "(Ga1-xSbx)2O3", "x": 0.375}, "method": {"name": "r²SCAN on a special quasirandom cell of 120 atoms, at 0 K and without the entropy of mixing; the gap is HSE06's without spin–orbit coupling, self-consistent on one k-point, plus what a dense mesh adds in the end members, and with degenerate band edges averaged", "program": "The DFT code, and icet 4.0 for the arrangement", "known_error": "In our tests on 31 oxides and halides of Zn, Cd, Ga, In, Ge, Sn or Sb, HSE06's gap was nearly always narrower than the measured one, by 0.55 eV on average."}, "notes": ["The distances are means over each shared site's 4 or 6 nearest atoms in the structure that is given, and leave out any bond that the cell has formed since.", "Sb is spread evenly over 2 kinds of site, though real atoms may prefer one.", "The formation energy is relative to rhombohedral Sb, α-Ga and O₂ molecules.", "Coordinates of k are in the reciprocal axes of the conventional cell."], "caution": "Some of these results are doubtful; see the notes after them.", "structure": {"cell": {"a": 12.974, "b": 3.332, "c": 6.232, "beta": 106.59}, "sites": [[{"Ga": 0.625, "Sb": 0.375}, "4i", 0.0968, 0, 0.3008], [{"Ga": 0.625, "Sb": 0.375}, "4i", 0.3552, 0, 0.1958], ["O", "4i", 0.1401, 0, 0.6079], ["O", "4i", 0.1648, 0, 0.0582], ["O", "4i", 0.48, 0, 0.7478]], "relaxed_in": "r²SCAN", "starting_structure": "one between the relaxed Ga2O3 and Sb2O3, both begun in the structure of Ga2O3, which is a measured one from the Crystallography Open Database"}, "values": {"band_gap_eV": 3.16, "band_gap_with_spin_orbit_eV": 3.16, "gap_type": null, "bowing_at_this_x_eV": null, "end_members_gaps_in_this_structure_eV": {"Ga2O3": 4.18}, "mixing_energy_meV_per_atom": 69.9, "interaction_parameter_eV_per_shared_site": 0.745, "formation_energy_eV_per_atom": -1.673, "density_g_per_cm3": 5.83, "volume_Å3_per_atom": 12.91, "volume_above_vegards_law_percent": 3.6, "mean_lengths_of_the_given_structures_bonds_Å": {"Ga–O": 2.07, "Sb–O": 2.34}}, "ground_state": {"method": "r²SCAN", "program": "dft", "energy_above_hull_meV_per_atom": 160}, "notes_on_the_results": {"notes": ["The cell didn't keep the structure that is given, since its atoms moved up to 1.7 Å from their sites, so its values are those of a distorted form.", "The valence top has only 10% of its weight near k = (1, 0.1, −0.5) and the conduction bottom has only 18% of its weight at Γ, unlike an end member's, so the gap counts as neither direct nor indirect. It may be narrower in a larger cell.", "The bowing has no value, since the end members' structures differ too much. Taken as they stand, the gaps would give 2.49 eV.", "That figure is of the gap from near k = (1, 0.1, −0.5) to Γ, which is 4.18 eV in Ga2O3 and 3.03 in Sb2O3.", "In the form that it relaxes to, Sb2O3 has a gap of 1.61 eV.", "Sb2O3 keeps this space group, but differs much from Ga2O3 in its atoms' places or its cell's shape, and the mixing energy and Vegard's law are taken from that form.", "By a learned potential, Sb2O3 would distort in this structure and gain 1 meV per atom. Its energy and volume leave that out, while the alloy's cell was free to distort, so the mixing energy may be too low, and the departure from Vegard's law may be the distortion's.", "Among measured and predicted phases the hull is of Ga4Sb2O9 (Pbam) and Sb2O3 (Fd-3m), and lies 90 meV per atom below those end members.", "The structure is the supercell's average, in Ga2O3's symmetry, and the atoms lie up to 1.74 Å from its sites. A learned potential took the relaxation's first steps, and DFT finished it."]}, "run_times": {"this_property": ["r²SCAN single point, 3 runs (10 atoms): from 6 s (96 k-points) to 21 s (96 k-points, spin-polarised) on 4 vCPUs, summing to 39 s.", "r²SCAN relaxation (10 atoms, 96 k-points, 6 steps): 25 s on 4 vCPUs (Intel Xeon).", "r²SCAN single point with band energies, 3 runs (10 atoms, 96 k-points): from 13 s (bands at 34 k-points) to 35 s (bands at 179 k-points) on 4 vCPUs (Intel Xeon), summing to 63 s.", "The learned potential PET-MAD, first guess at the structure, which DFT may not use (10 atoms): 22 s on 4 vCPUs (AMD EPYC).", "r²SCAN single point, 3 runs (10 atoms): from 9 s (60 k-points, spin-polarised) to 11 s (96 k-points) on 4 vCPUs (AMD EPYC), summing to 31 s.", "r²SCAN relaxation, 4 runs (10 atoms): from 8 s (60 k-points, 2 steps) to 33 s (60 k-points, 17 steps) on 4 vCPUs (AMD EPYC), summing to 62 s.", "r²SCAN relaxation, 4 runs: from 7 s (10 atoms, 288 k-points, 2 steps) to 2.1 min (120 atoms, 2×2×2 k-mesh, 9 steps) on 16 vCPUs (AMD EPYC), summing to 2.6 min.", "r²SCAN single point with band energies, 2 runs: 8 s (10 atoms, 64 k-points, bands at 148 k-points) and 1.8 min (120 atoms, 1 k-point, bands at 17 k-points) on 16 vCPUs (AMD EPYC).", "r²SCAN single point with band energies, 4 runs (10 atoms): from 6 s (12 k-points, bands at 9 k-points) to 17 s (64 k-points, bands at 105 k-points) on 4 vCPUs (AMD EPYC), summing to 40 s.", "The learned potential PET-MAD, relaxations of the shaken end members, with the choice of their supercell (120 atoms): 6.6 min on 4 vCPUs (AMD EPYC).", "HSE06 single point with band energies, 4 runs (10 atoms, bands at 9 k-points): from 15 s (72 k-points) to 24 s (96 k-points) on 16 vCPUs (AMD EPYC), summing to 74 s.", "icet and the learned potential PET-MAD, search for a special quasirandom structure, and its relaxation to start DFT from (120 atoms): 9.7 min on 4 vCPUs (AMD EPYC).", "r²SCAN+SOC single point with band energies, 2 runs (10 atoms, 12 k-points, bands at 9 k-points): 11 to 15 s each on 4 vCPUs (AMD EPYC).", "HSE06 single point with unfolded bands (120 atoms, 1 k-point, bands at 9 k-points): 97 min on 16 vCPUs (AMD EPYC).", "Together these used 29 vCPU-hours.", "Its runs, timed or not, include those on its pure end members."]}}